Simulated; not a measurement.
{"material": "Pnma Pt₃Ge₂(100) on I4₁md NbP(103)", "family": "joints between two conductors", "design": {"substrate": "NbP", "film": "Pt3Ge2", "fit": 1}, "method": "One abrupt interface between two stoichiometric slabs in vacuum, at 0 K, with the film strained to the substrate. Indices are on the axes of each space group's standard setting. Each crystal was relaxed beforehand in r²SCAN+rVV10 in VASP. The learned potential PET-MAD ranked its faces and endings, and with D3 chose the arrangement, and but for magnetic metals and some other magnets set the film's thinning and inner displacements and each slab's far face, which DFT holds as they are. r²SCAN+rVV10 in our DFT code (PAW, 480 eV, dipole correction) relaxed up to 6 Å on each side of the interface, and the same atoms of each slab alone, for up to three pairs of endings. The values are those of the pair with the highest work of separation less the cost of its two cuts, which is the potential's less what the bare slabs gain in DFT.", "check_against_measurements": {"summary": "The works were compared with published values for 30 pairs. The 6 pairs of solid elements, whose values rest on estimated surface energies, were 0.27 J/m² off (root mean square), but the 24 of a metal on a carbide, nitride or boride, mostly measured as liquid drops and then raised by 28% (the median by which the solid metals' calculated surface energies exceed their liquids' measured surface tensions), were 1.3 J/m² too high on average, and their differences hardly beat predicting none (1.15 against 1.26 J/m²). The work functions of 41 faces, nearly all of elements, were 0.31 eV off, and 0.11 eV too low on average. Works between other compounds, and the distance, are unchecked. About a fifth of the library was added after this comparison: most of its magnets, ordered alloys and semimetals, every crystal of over 24 atoms, and those with Pr, Nd or a noble gas.", "properties": {"work of separation": {"bar": "missed, with an error in a change of 1.18 J/m², against a bar of 0.45 and 1.44 for predicting no change", "least_change_taken_as_resolved": "1.45 J/m²"}, "contact potential": {"bar": "missed, with an error in a change of 0.41 eV, against a bar of 0.30 and 0.82 for predicting no change", "least_change_taken_as_resolved": "0.45 eV"}}}, "warnings": ["Only those faces of Pt₃Ge₂ that have small cells were tried, so it may have one of lower energy.", "Nothing tests how far the two crystals would react in time, or whether this interface could be grown. Other faces, endings or oxygen contents can give very different values."], "substrate": {"formula": "NbP", "space_group": "I4_1md", "lattice_lengths_A": [3.334, 3.334, 11.399], "face": "(103)", "cells_in_the_ending": 1, "outer_planes_before_relaxing": "P, NbP at 0.6 Å, Nb at 1.3 Å, P at 2.5 Å", "on_the_relaxed_bare_face": "each element's outermost atom lies at a depth of 0.0 Å for P and 0.7 Å for Nb", "bare_work_function_eV": 4.99}, "film": {"formula": "Pt3Ge2", "space_group": "Pnma", "lattice_lengths_A": [12.284, 7.568, 6.879], "face": "(100)", "cells_in_the_ending": 1, "outer_planes_before_relaxing": "Pt₄, Ge₄ at 1.1 Å, Pt₄ at 2.2 Å", "on_the_relaxed_bare_face": "each element's outermost atom lies at a depth of 0.0 Å for Pt and 0.6 Å for Ge", "note": "The lattice lengths are the unstrained crystal's, and the bare levels the strained film's.", "bare_work_function_eV": 5.08}, "fit": "2 cells of Pt₃Ge₂(100) on 4 of NbP(103), with [001] along [010], in 101.1 Å² and 160 atoms; the film is strained by +0.2% and −3.1% in the plane and +1.8% along its normal", "values": {"work_of_separation_J_per_m2": 3.12, "shortest_distance_across_A": 2.31, "contact_potential_eV": 0.09}, "standard_errors": {}, "definitions": {"work_of_separation_J_per_m2": "The energy to part the interface into two relaxed slabs, with the film still strained.", "shortest_distance_across_A": "The shortest distance between an atom of the substrate and one of the film.", "contact_potential_eV": "The film's work function less the substrate's, on the bare faces that join."}, "search": ["the learned potential PET-MAD, with D3's dispersion, relaxed 32 placings of 2 pairs of endings, and has a work of separation of 3.17 J/m² for this one", "NbP ends, before relaxing and in one cell of its face, in P, NbP at 0.6 Å, Nb at 1.3 Å, P at 2.5 Å", "Pt₃Ge₂ ends, before relaxing and in one cell of its face, in Pt₄, Ge₄ at 1.1 Å, Pt₄ at 2.2 Å"], "other_endings": ["in the same DFT with Pt₃Ge₂ ending in Pt₂, Ge₄ at 0.4 Å, Pt₂ at 0.8 Å, Pt₄ at 2.4 Å, which ranks 0.60 J/m² behind: contact potential +0.15 eV and work of separation 2.52 J/m², with a bare work function of 5.14 eV for Pt₃Ge₂ and Pt–P nearest across (its joined cell's furthest atom, of Pt, moved 1.52 Å; less sure, for a rearranged joined cell and the start of a reaction or of mixing)"], "bonding": "shortest distance across 2.31 Å (Pt–P, the film's atom first); contacts within 1.17 times their covalent radii and 0.7 Å of both atoms' shortest: Pt–P 15.8 per nm² at 2.31–2.49 Å, Pt–Nb 4.0 per nm² at 2.92–2.93 Å, Ge–Nb 4.0 per nm² at 2.94–3.00 Å", "structure": {"cell_A": [[-6.669, 0.0, 0.0], [0.0, -15.165, 0.0], [0.0, 0.0, 38.4]], "symbols": "Nb Nb P P Nb Nb P P Nb Nb P P Nb Nb P P Nb Nb P P Nb Nb P P Nb Nb P P Nb Nb P P Nb Nb P P Nb Nb P P Nb Nb P P Nb Nb P P Nb Nb P P Nb Nb P P Nb Nb P P Nb Nb P P Nb Nb P P Nb Nb P P Nb Nb P P Nb Nb P P Pt Pt Ge Ge Ge Ge Pt Pt Pt Pt Pt Pt Ge Ge Ge Ge Pt Pt Pt Pt Pt Pt Ge Ge Ge Ge Pt Pt Pt Pt Pt Pt Ge Ge Ge Ge Pt Pt Pt Pt Pt Pt Ge Ge Ge Ge Pt Pt Pt Pt Pt Pt Ge Ge Ge Ge Pt Pt Pt Pt Pt Pt Ge Ge Ge Ge Pt Pt Pt Pt Pt Pt Ge Ge Ge Ge Pt Pt Pt Pt", "substrate_atoms": 80, "positions_from_the_learned_potential_A": [[-3.33, -5.37, 7.75], [-3.33, -2.04, 8.15], [-5.0, -7.25, 7.66], [-5.0, -3.77, 8.52], [-3.33, -7.45, 9.75], [-3.33, -4.24, 10.45], [-3.34, -1.67, 10.52], [-5.0, -6.06, 11.1], [-5.0, -2.09, 12.35], [-3.33, -6.43, 12.98], [-3.33, -3.89, 12.98], [-3.34, -0.65, 13.6], [-5.04, -4.28, 14.87], [-5.01, -1.06, 15.49], [-3.41, -6.11, 15.46], [-3.38, -2.86, 16.15], [-5.12, -6.5, 17.29], [-5.11, -3.22, 18.03], [-4.85, -0.72, 17.96], [-3.5, -5.02, 18.44], [-6.67, -5.37, 7.75], [-6.67, -2.04, 8.15], [-1.67, -7.25, 7.66], [-1.67, -3.77, 8.52], [-6.67, -7.45, 9.75], [-6.67, -4.24, 10.45], [-0.0, -1.67, 10.52], [-1.67, -6.06, 11.1], [-1.67, -2.09, 12.35], [-0.0, -6.43, 12.98], [-6.67, -3.89, 12.98], [-0.0, -0.65, 13.6], [-1.71, -4.28, 14.87], [-1.67, -1.06, 15.48], [-0.08, -6.11, 15.46], [-0.05, -2.86, 16.15], [-1.79, -6.5, 17.29], [-1.77, -3.22, 18.04], [-1.52, -0.72, 17.94], [-0.18, -5.03, 18.44], [-1.67, -12.95, 7.75], [-1.67, -9.62, 8.15], [-3.33, -14.83, 7.66], [-3.33, -11.35, 8.52], [-1.67, -15.04, 9.75], [-1.67, -11.82, 10.45], [-1.67, -9.26, 10.52], [-3.34, -13.64, 11.1], [-3.33, -9.67, 12.35], [-1.67, -14.01, 12.98], [-1.67, -11.48, 12.98], [-1.67, -8.24, 13.6], [-3.29, -11.86, 14.87], [-3.33, -8.64, 15.48], [-1.59, -13.69, 15.46], [-1.63, -10.44, 16.15], [-3.21, -14.09, 17.29], [-3.23, -10.8, 18.04], [-3.48, -8.3, 17.94], [-1.5, -12.61, 18.44], [-5.0, -12.95, 7.75], [-5.0, -9.62, 8.15], [-6.67, -14.83, 7.66], [-6.67, -11.35, 8.52], [-5.0, -15.04, 9.75], [-5.0, -11.82, 10.45], [-5.0, -9.26, 10.52], [-0.0, -13.64, 11.1], [-0.0, -9.67, 12.35], [-5.0, -14.01, 12.98], [-5.0, -11.48, 12.98], [-5.0, -8.24, 13.6], [-6.63, -11.86, 14.87], [-6.66, -8.64, 15.49], [-4.93, -13.69, 15.46], [-4.96, -10.44, 16.15], [-6.55, -14.09, 17.29], [-6.56, -10.8, 18.03], [-0.16, -8.31, 17.95], [-4.83, -12.61, 18.44], [-2.22, -3.29, 30.74], [-6.11, -3.29, 30.73], [-4.17, -1.66, 30.49], [-4.17, -4.92, 30.49], [-0.83, -1.15, 30.37], [-0.82, -13.01, 30.38], [-2.75, -14.66, 30.1], [-5.57, -14.66, 30.07], [-2.52, -4.78, 28.44], [-2.53, -1.8, 28.44], [-5.82, -4.77, 28.42], [-5.82, -1.8, 28.41], [-2.51, -14.66, 27.51], [-5.82, -14.66, 27.46], [-0.85, -3.29, 27.22], [-4.16, -3.29, 27.17], [-0.86, -13.22, 26.18], [-0.86, -0.94, 26.18], [-4.15, -13.22, 26.16], [-4.14, -0.94, 26.16], [-0.95, -3.28, 24.65], [-3.9, -3.28, 24.63], [-5.81, -1.57, 24.29], [-5.73, -5.01, 24.27], [-2.51, -1.19, 24.18], [-2.61, -12.97, 24.17], [-0.75, -14.66, 23.73], [-4.47, -14.67, 23.71], [-0.48, -4.7, 22.23], [-0.73, -1.85, 22.21], [-3.83, -4.72, 22.24], [-4.09, -1.85, 22.2], [-1.33, -14.73, 21.24], [-4.7, -14.74, 21.22], [-2.33, -3.18, 20.87], [-5.67, -3.16, 20.83], [-3.07, -13.17, 20.06], [-3.1, -0.97, 19.67], [-6.41, -13.17, 20.05], [-6.47, -0.98, 19.64], [-2.22, -10.87, 30.74], [-6.11, -10.87, 30.73], [-4.17, -9.24, 30.49], [-4.17, -12.5, 30.49], [-0.83, -8.73, 30.37], [-0.82, -5.43, 30.38], [-2.75, -7.08, 30.1], [-5.57, -7.08, 30.07], [-2.52, -12.36, 28.44], [-2.53, -9.38, 28.44], [-5.82, -12.36, 28.42], [-5.82, -9.38, 28.41], [-2.51, -7.08, 27.51], [-5.82, -7.08, 27.46], [-0.85, -10.87, 27.22], [-4.16, -10.87, 27.17], [-0.86, -5.63, 26.18], [-0.86, -8.52, 26.18], [-4.15, -5.64, 26.16], [-4.14, -8.52, 26.16], [-1.09, -10.87, 24.65], [-4.05, -10.86, 24.62], [-5.87, -9.15, 24.3], [-5.94, -12.59, 24.27], [-2.47, -8.77, 24.18], [-2.37, -5.38, 24.17], [-0.52, -7.08, 23.72], [-4.23, -7.08, 23.72], [-1.17, -12.29, 22.24], [-0.89, -9.43, 22.21], [-4.53, -12.28, 22.23], [-4.3, -9.43, 22.2], [-0.3, -7.15, 21.22], [-3.67, -7.15, 21.24], [-2.66, -10.76, 20.88], [-6.0, -10.75, 20.82], [-1.93, -5.6, 20.06], [-1.91, -8.57, 19.67], [-5.26, -5.58, 20.05], [-5.21, -8.55, 19.64]], "relaxed_positions_A": [[-3.33, -5.37, 7.75], [-3.33, -2.04, 8.15], [-5.0, -7.25, 7.66], [-5.0, -3.77, 8.52], [-3.33, -7.45, 9.75], [-3.33, -4.24, 10.45], [-3.34, -1.67, 10.52], [-5.0, -6.06, 11.1], [-5.0, -2.09, 12.35], [-3.33, -6.43, 12.98], [-3.33, -3.89, 12.98], [-3.33, -0.65, 13.6], [-5.04, -4.28, 14.88], [-5.0, -1.06, 15.49], [-3.4, -6.11, 15.47], [-3.37, -2.86, 16.14], [-5.12, -6.52, 17.33], [-5.1, -3.23, 18.05], [-4.85, -0.74, 17.99], [-3.5, -5.01, 18.45], [-6.67, -5.37, 7.75], [-6.67, -2.04, 8.15], [-1.67, -7.25, 7.66], [-1.67, -3.77, 8.52], [-6.67, -7.45, 9.75], [-6.67, -4.24, 10.45], [-0.0, -1.67, 10.52], [-1.67, -6.06, 11.1], [-1.67, -2.09, 12.35], [0.0, -6.43, 12.98], [-6.67, -3.89, 12.98], [0.0, -0.65, 13.6], [-1.71, -4.28, 14.88], [-1.67, -1.06, 15.49], [-0.07, -6.11, 15.47], [-0.04, -2.86, 16.14], [-1.79, -6.52, 17.33], [-1.77, -3.22, 18.07], [-1.53, -0.73, 17.99], [-0.18, -5.01, 18.44], [-1.67, -12.95, 7.75], [-1.67, -9.62, 8.15], [-3.33, -14.83, 7.66], [-3.33, -11.35, 8.52], [-1.67, -15.04, 9.75], [-1.67, -11.82, 10.45], [-1.67, -9.26, 10.52], [-3.34, -13.64, 11.1], [-3.33, -9.67, 12.35], [-1.67, -14.01, 12.98], [-1.67, -11.48, 12.98], [-1.67, -8.23, 13.6], [-3.3, -11.87, 14.88], [-3.33, -8.64, 15.49], [-1.6, -13.69, 15.47], [-1.63, -10.45, 16.14], [-3.21, -14.1, 17.33], [-3.24, -10.8, 18.07], [-3.48, -8.32, 17.99], [-1.5, -12.59, 18.45], [-5.0, -12.95, 7.75], [-5.0, -9.62, 8.15], [-6.67, -14.83, 7.66], [-6.67, -11.35, 8.52], [-5.0, -15.04, 9.75], [-5.0, -11.82, 10.45], [-5.0, -9.26, 10.52], [-0.0, -13.64, 11.1], [0.0, -9.67, 12.35], [-5.0, -14.01, 12.98], [-5.0, -11.48, 12.98], [-5.0, -8.23, 13.6], [-6.63, -11.87, 14.88], [-6.67, -8.64, 15.49], [-4.93, -13.69, 15.47], [-4.96, -10.45, 16.14], [-6.55, -14.1, 17.33], [-6.57, -10.81, 18.05], [-0.15, -8.32, 17.99], [-4.82, -12.59, 18.44], [-2.22, -3.25, 30.78], [-6.11, -3.25, 30.77], [-4.17, -1.62, 30.53], [-4.17, -4.88, 30.53], [-0.83, -1.11, 30.41], [-0.82, -12.97, 30.42], [-2.75, -14.62, 30.14], [-5.57, -14.63, 30.11], [-2.52, -4.74, 28.48], [-2.53, -1.76, 28.48], [-5.82, -4.74, 28.46], [-5.82, -1.76, 28.46], [-2.51, -14.62, 27.55], [-5.82, -14.62, 27.5], [-0.85, -3.25, 27.26], [-4.16, -3.25, 27.21], [-0.86, -13.18, 26.22], [-0.86, -0.9, 26.23], [-4.15, -13.18, 26.2], [-4.14, -0.9, 26.2], [-0.98, -3.23, 24.67], [-3.9, -3.24, 24.67], [-5.82, -1.54, 24.35], [-5.75, -4.94, 24.33], [-2.51, -1.14, 24.22], [-2.6, -12.92, 24.19], [-0.71, -14.61, 23.79], [-4.46, -14.62, 23.78], [-0.56, -4.66, 22.29], [-0.82, -1.77, 22.22], [-3.92, -4.66, 22.28], [-4.2, -1.78, 22.22], [-1.3, -14.67, 21.26], [-4.68, -14.68, 21.25], [-2.42, -3.15, 20.98], [-5.77, -3.16, 20.93], [-3.04, -13.13, 20.09], [-3.11, -0.98, 19.68], [-6.38, -13.12, 20.07], [-6.45, -0.99, 19.66], [-2.22, -10.84, 30.78], [-6.11, -10.83, 30.77], [-4.17, -9.2, 30.53], [-4.17, -12.46, 30.53], [-0.83, -8.7, 30.41], [-0.82, -5.39, 30.42], [-2.75, -7.04, 30.14], [-5.57, -7.05, 30.11], [-2.52, -12.32, 28.48], [-2.53, -9.35, 28.48], [-5.82, -12.32, 28.46], [-5.82, -9.35, 28.46], [-2.51, -7.04, 27.55], [-5.82, -7.04, 27.5], [-0.85, -10.83, 27.26], [-4.16, -10.84, 27.21], [-0.86, -5.6, 26.22], [-0.86, -8.48, 26.23], [-4.15, -5.6, 26.2], [-4.14, -8.48, 26.2], [-1.1, -10.82, 24.68], [-4.02, -10.82, 24.66], [-5.86, -9.12, 24.36], [-5.92, -12.52, 24.34], [-2.47, -8.72, 24.21], [-2.4, -5.34, 24.2], [-0.53, -7.04, 23.79], [-4.28, -7.03, 23.77], [-1.07, -12.24, 22.29], [-0.79, -9.35, 22.23], [-4.46, -12.25, 22.28], [-4.2, -9.37, 22.22], [-0.32, -7.09, 21.26], [-3.7, -7.09, 21.26], [-2.57, -10.73, 20.99], [-5.91, -10.74, 20.92], [-1.96, -5.56, 20.09], [-1.89, -8.57, 19.68], [-5.29, -5.53, 20.07], [-5.22, -8.56, 19.66]], "largest_force_eV_per_A": 0.057}, "run_times": ["structure search with the learned potential PET-MAD and D3 (160 atoms): 388 s on 16 vCPUs (AMD EPYC).", "r²SCAN+rVV10 relaxation of a slab in our DFT code, 5 runs (80 to 160 atoms): 69 to 979 s each on 16 vCPUs (Intel Xeon).", "r²SCAN+rVV10 single point of a slab in our DFT code, 5 runs (80 to 160 atoms): 65 to 568 s each on 16 vCPUs (AMD EPYC, Intel Xeon)."]}